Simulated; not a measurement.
{"formula": "FeAl", "space_group": "P4/mmm", "property": "electric field gradients and quadrupole couplings", "method": {"name": "r²SCAN", "program": "dft", "known_error": "In our tests on 74 crystals, none a known magnet or with a U, 83 quadrupole couplings lay typically 10% from the measured ones, but small ones can be far off, and in four salts with nearly degenerate d orbitals Fe's Mössbauer splittings were mostly 1.6 to 3 times too large."}, "notes": ["The gradients are for atoms at rest. Vzz is the tensor's principal value of largest size. A coupling is the size of eQVzz/h, for the isotope's tabulated quadrupole moment Q (Stone, IAEA, INDC(NDS)-0833, 2021).", "The gradients are those of the magnetic state, whose order, uneven filling of the orbitals or slight distortion can give a site a gradient or an asymmetry that the structure's symmetry forbids. Where it makes a site's atoms differ, the largest is given. An NQR line leaves out the hyperfine field of that order, which would split it.", "The remaining notes are on the crystal's structure and ground state.", "A real form can lie above another if it is made at high pressure or temperature. DFT can also misrank two forms, as r²SCAN puts rutile above anatase, and hcp Co above bcc.", "r²SCAN puts the magnetic metals Cr, Fe and Co too low in energy beside many of their compounds, so one that has been made can seem unstable, most of all where that element is among its competing phases.", "r²SCAN can give a metal moments that are too large, or that the real one lacks, and can choose the wrong order."], "caution": "Some of these results are doubtful; see the notes after them.", "values": {"sites": {"Fe": {"Vzz_1e21_V_per_m2": -1.63, "asymmetry": 0.0}, "Al": {"Vzz_1e21_V_per_m2": 0.22, "asymmetry": 0.0, "Vzz_axis": "along c (towards a neighbouring Al)", "isotope": "27Al", "quadrupole_coupling_size_MHz": 0.793, "highest_NQR_line_MHz": 0.238}}}, "structure": {"cell": {"a": 3.052, "c": 2.711}, "sites": [["Fe", "1a", 0, 0, 0], ["Al", "1d", 0.5, 0.5, 0.5]], "relaxed_in": "r²SCAN", "starting_structure": "a measured one from the Crystallography Open Database"}, "ground_state": {"method": "r²SCAN", "program": "dft", "energy_above_hull_meV_per_atom": 45, "magnetic_order": "antiferromagnetic"}, "notes_on_the_results": {"notes": ["By Löwdin's projections, Al's p orbital along the axis of Vzz holds 0.81 electrons, and the two across it 0.86 each on average. These counts move charge from anions to cations, so they compare only between sites with like neighbours, and to about 0.03 electron. So small an imbalance says little about the gradient.", "At Fe, a coarser mesh of k-points may change the gradient by up to a quarter, or by 0.04 × 10²¹ V/m² where it is small.", "The remaining notes are on the crystal's structure and ground state.", "The crystal's relaxation began in space group Pm-3m with 2 atoms in the primitive cell, and didn't keep that symmetry.", "Another structure of this formula, one built by analogy with a form of FeGa, in space group R-3m, lies 34 meV per atom below the crystal."]}, "run_times": {"this_property": ["r²SCAN single point with electric field gradients, 2 runs (4 atoms, spin-polarised): 11 s (7,680 k-points) and 39 s (19,604 k-points) on 16 vCPUs.", "r²SCAN single point (4 atoms, 4,056 k-points, spin-polarised): 12 s on 4 vCPUs (AMD EPYC).", "Together these used 14 vCPU-minutes."]}}